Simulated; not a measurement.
{"formula": "Ba2ScPd3As4", "space_group": "P-4m2", "property": "Bader charges", "method": {"name": "r²SCAN, with Bader's analysis of the density", "program": "our DFT code", "known_error": "In our tests on over 100 crystals, our DFT code's and VASP's mean charges of an element differed by 0.01 e in the median, and by about 0.3 e at most, in perchlorates, where our DFT code's match a calculation with all the electrons."}, "notes": ["Sites are numbered by element in the order of the structure's list, and are given only where an element's atoms differ by 0.05 e or more.", "A Bader charge is not an oxidation state: in a salt it's usually smaller, and in an alloy it also counts how the atoms share the space.", "Our own script averages the atoms' charges, and gives any maximum of the density on a bond between two like atoms of a non-metal or metalloid to those atoms.", "Electrons between the atoms, as in an electride, count as an atom's unless the density has a maximum there."], "structure": {"cell": {"a": 4.519, "c": 10.81}, "sites": [["Ba", "2g", 0, 0.5, 0.2646], ["Sc", "1a", 0, 0, 0], ["Pd", "1b", 0.5, 0.5, 0], ["Pd", "2g", 0, 0.5, 0.6067], ["As", "1c", 0.5, 0.5, 0.5], ["As", "1d", 0, 0, 0.5], ["As", "2g", 0, 0.5, 0.8631]], "relaxed_in": "r²SCAN", "starting_structure": "a calculated one from the Alexandria database"}, "values": {"mean_charges_e": {"Ba": 1.3, "Sc": 1.58, "Pd": -0.43, "As": -0.72}, "charges_of_unlike_sites_e": {"Pd1": -0.56, "Pd2": -0.37, "As1": -0.24, "As2": -0.25, "As3": -1.19}, "mean_basin_volumes_Å3": {"Ba": 25.2, "Sc": 12.2, "Pd": 20.9, "As": 23.9}}, "ground_state": {"method": "r²SCAN", "program": "our DFT code", "energy_above_hull_meV_per_atom": 46, "magnetic_order": "none"}, "run_times": {"this_property": ["Our DFT code, r²SCAN single point with Bader charges (10 atoms, 384 k-points): 41 s on 4 vCPUs (AMD EPYC)."]}}